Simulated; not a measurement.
{"formula": "Zn4SeS3", "space_group": "P-43m", "property": "point defect", "of": {"defect": "Zn vacancy"}, "method": {"name": "HSE06 supercell at one k-point, with the atoms relaxed from where r²SCAN left them after a search in PBEsol, and corrected for its size, with r²SCAN's changes of energy in a larger supercell of 96 atoms", "program": "VASP 6.6.1, with our DFT code for the band gap and the permittivities, and pydefect 0.10.1 for the correction", "known_error": "This sort of defect wasn't checked systematically, but donors' levels deeper than 0.1 eV were 0.3 eV from measured ones on average, and anion vacancies' 0.5 eV; it binds localised holes less deeply than our study in r²SCAN, by up to 2 eV in the widest gaps; those tests had no larger supercell and no relaxation in the hybrid."}, "notes": ["At a charge of 0 or above, the vacancy's holes can bond the anions around it in many ways. So further starting structures brought those anions together, or moved one towards the empty site. The most promising new structures, if any, were also relaxed in r²SCAN, and count where it finds them clearly lower. A still lower one isn't ruled out.", "The remaining notes are on the crystal's structure and ground state.", "The gap in r²SCAN is typically 20 to 30% too narrow, by our tests."], "caution": "Some of these results are doubtful; see the notes after them.", "structure": {"cell": {"a": 5.459}, "sites": [["Zn", "4e", 0.2563, 0.2563, 0.2563], ["Se", "1a", 0, 0, 0], ["S", "3c", 0, 0.5, 0.5]], "relaxed_in": "r²SCAN", "starting_structure": "an ordered model of a disordered alloy, made by putting other elements into a structure from the Materials Project or the Crystallography Open Database and relaxing it with the learned potential PET-OMat"}, "values": {"host_band_gap_eV": 3.06, "stable_charges": [2, 0, -1, -2], "further_charges_may_be_stable": true, "transition_levels": [{"charges": "+2/0", "above_valence_band_eV": 0.49, "below_conduction_band_eV": 2.57}, {"charges": "0/-1", "above_valence_band_eV": 0.87, "below_conduction_band_eV": 2.19}, {"charges": "-1/-2", "above_valence_band_eV": 1.0, "below_conduction_band_eV": 2.06}], "capture_of_a_carrier": {"charge_before": -1, "captures": "electron", "zero_phonon_line_eV": 2.06, "relaxation_energy_eV": 0.38, "mean_phonon_energy_meV": 24, "huang_rhys_factor": 15.7, "classical_barrier_to_nonradiative_capture_eV": 1.88, "emission_peak_if_radiative_eV": 1.68, "emission_width_at_300_K_eV": 0.34}}, "ground_state": {"method": "r²SCAN", "program": "our DFT code", "energy_above_hull_meV_per_atom": 8, "magnetic_order": "none"}, "notes_on_the_results": {"notes": ["Charges from +4 to −2 were calculated, in a supercell of 48 atoms whose images lie 9.5 Å apart. There, at one mean-value k-point, away from Γ, VASP relaxed 41 defect structures with PBEsol, and then, with r²SCAN, the best at each charge that the defect held. A relaxation stops, often at its first step in the second functional, once it is predicted to gain under 4 meV more in the first or 8 meV in the second, and that gain is counted. One that runs out of steps may have up to 50 meV left. The size correction (after Kumagai and Oba) uses a static permittivity of 8.8.", "VASP then relaxed the perfect cell and eight of the defect's structures in HSE06, on the same lattice. The perfect cell's atoms moved by up to 0.01 Å, which gained 0.00 eV, and the defect's structures were given the same moves beforehand. The valence-band top is the perfect cell's highest level, moved by r²SCAN's step from its k-point to the true top. The gap of 3.06 eV is HSE06's by our DFT code on r²SCAN's structure, plus the 0.03 eV by which relaxing widened it at the cell's k-point.", "With r²SCAN, VASP also relaxed the states that are stable or nearly so in a larger supercell, of 96 atoms whose images lie 13.4 Å apart, and corrected them likewise. That changed their energies by −0.06 eV at +3, −0.03 eV at +2, −0.35 eV at +1, −0.06 eV at 0, −0.06 eV at −1 and −0.06 eV at −2. HSE06 wasn't run in that cell, and its energies at those charges are given the same changes.", "As the Fermi level rises through the gap, the defect's charge goes from +2 to 0, then −1, then −2. (+2/0) lies 0.49 eV above the valence-band top and 2.57 eV below the conduction-band bottom. It takes more than one electron at once, but there the charge +1 lies 0.03 eV higher, so near that a negative U isn't shown. (0/−1) lies 0.87 eV above the valence-band top and 2.19 eV below the conduction-band bottom. (−1/−2) lies 1.00 eV above the valence-band top and 2.06 eV below the conduction-band bottom.", "Counting from the valence-band top, the study from r²SCAN's energies, in HSE06's gap of 3.03 eV on r²SCAN's structure, has (+2/−1) unsettled at 0.45 eV; (−1/−2) at 1.21 eV. That study's energy at a charge of −1 isn't plain r²SCAN's, whose self-interaction tends to spread a carrier. The trapped hole's energy is taken from its orbital, as calculated in the same structure without that carrier.", "At a charge of −2, its 3 nearest S (at first 2.35 Å away) move about 0.05 Å inwards, and its nearest Se (at first 2.42 Å away) moves about 0.25 Å inwards. At a charge of −1, with one unpaired electron and 67% of the atoms' spin on one Se, its 3 nearest S (at first 2.35 Å away) move about 0.1 Å inwards, and its nearest Se (at first 2.42 Å away) moves by under 0.05 Å on average. At a charge of 0, its 3 nearest S (at first 2.35 Å away) move by 0.1 to 0.4 Å inwards, and its nearest Se (at first 2.42 Å away) moves about 0.6 Å inwards, and one S and one Se have formed a bond of 2.25 Å. At a charge of +2, one Se atom nearby moves 2.9 Å, into the empty site, and then has 3 S at 2.43 Å.", "At a charge of +4 it can rearrange, but the best such structure that was found misses being stable by 0.79 eV where it comes nearest: one Se atom nearby moves 2.3 Å, into the empty site, and then has 3 S at 2.24 Å.", "The defect's own relaxation in HSE06 gained 0.03 eV at +4, 0.04 eV at +3, 0.03 eV at +2, 0.31 eV at +1, 0.02 eV at 0, 0.02 eV at −1 and 0.02 eV at −2. With self-interaction taken out, the study in r²SCAN traps a hole 1.21 eV from the valence-band top, at a charge of −1. Methods can differ by half an eV or more on such a carrier, even on one structure.", "At a charge of −1 the defect can capture an electron from the conduction-band bottom, which frees 2.06 eV. The atoms then move, by 3.5 amu^½ Å in mass-weighted distance, and give 0.38 eV to phonons, so the emission peaks at 1.68 eV. Of that relaxation, 0.07 eV is the correction for the cell's size, mostly for the ions' polarisation beyond it. The motion and its forces are only those within the cell. By the forces that set off that motion, the phonons' mean energy is 24 meV, and so the Huang–Rhys factor is 16. That makes the band 0.22 eV wide at half its height in the cold, and 0.34 eV at 300 K. The two states' parabolas cross 1.9 eV up, which is the classical barrier to capture without light. Any error in HSE06's gap passes into these energies. Stiff modes rule the phonons' mean energy, so the Huang–Rhys factor is a lower bound. In our one test, HSE06 put the emission of C in GaN 0.6 eV too low.", "At a charge of +2 it has in effect become Se on Zn's site beside a vacancy of Se. No barrier to that change was calculated, so a plain vacancy may persist, with other levels. Only the nearest neighbours are listed, so longer bonds may be left out.", "The charge −1 is stable by only 0.07 eV, which is within this method's error, so it may not be stable at all. HSE06 often makes so wide a gap too narrow, by a few tenths of an eV or, in the widest, by over 2 eV, so levels may lie further from one edge or both than is given, and one just inside the true gap may be missed."]}, "run_times": {"this_property": ["Our DFT code, r²SCAN single point (8 atoms, 54 k-points): 4 s on 4 vCPUs (AMD EPYC).", "Our DFT code, HSE06 single point with band energies (8 atoms, 54 k-points, bands at 1 k-point): 17 s on 16 vCPUs (AMD EPYC).", "Our DFT code, r²SCAN single point with band energies (8 atoms, 108 k-points, bands at 4 k-points): 7 s on 4 vCPUs (AMD EPYC).", "Our DFT code, r²SCAN DFPT Γ-point phonons, permittivity and Born charges with their ground state (8 atoms, 5×5×5 k-mesh, further k-points of its own for the field's response): 19 s on 16 vCPUs (AMD EPYC).", "pydefect, finite-size charge corrections, 61 runs: 2 to 3 s each on 4 vCPUs, summing to 2.4 min.", "Its runs, timed or not, include those on the perfect crystal, and the semilocal search for the defect's structures."]}}